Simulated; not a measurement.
{"formula": "Sr2ZnAs2", "space_group": "P-6m2", "property": "plasma frequency and Fermi velocity", "method": {"name": "r²SCAN+rVV10", "program": "The DFT code and BoltzTraP2 26.3.1", "known_error": "In our tests on 28 metals, its plasma frequencies missed the measured ones by 13% in the median and were mostly too high, most of all in the magnets Fe and FeSn, at 1.7 and 2.6 times the measured."}, "notes": ["BoltzTraP2 interpolated the bands from 5296 irreducible k-points. The sums over the Fermi surface are at 300 K, without spin–orbit coupling. The plasma frequency is Drude's, unscreened. All electrons are taken to have one mean free path λ, which isn't calculated. Correlations that make electrons heavier are left out."], "caution": "Some of these results are doubtful; see the notes after them.", "structure": {"cell": {"a": 4.323, "c": 8.402}, "sites": [["Sr", "2g", 0, 0, 0.2936], ["Zn", "1c", "1/3", "2/3", 0], ["As", "1d", "1/3", "2/3", 0.5], ["As", "1e", "2/3", "1/3", 0]], "relaxed_in": "r²SCAN+rVV10", "starting_structure": "a calculated one from the Materials Project"}, "values": {"plasma_frequency_eV": 0.8, "rms_fermi_velocity_1e5_m_per_s": 2.43, "resistivity_times_mean_free_path_1e-16_ohm_m2": 281, "lowest_plasma_frequency_eV": 0.25, "highest_plasma_frequency_eV": 0.96, "resistivity_times_mean_free_path_along_best_axis_1e-16_ohm_m2": 215, "resistivity_times_mean_free_path_along_worst_axis_1e-16_ohm_m2": 728}, "ground_state": {"method": "r²SCAN+rVV10", "program": "dft", "energy_above_hull_meV_per_atom": 160, "magnetic_order": "none"}, "notes_on_the_results": {"notes": ["The plasma frequency is 0.96 eV in the ab plane and 0.25 along c, with a root mean square of 0.80. On their own k-mesh, these sums have 0.11 states per eV and atom at the Fermi level.", "The resistivity times λ is 215 × 10⁻¹⁶ Ω m² in the ab plane and 728 along c, with a harmonic mean of 281.", "In this method it has few carriers, whose number rests on a slight overlap of the bands, so these figures are only rough.", "The remaining notes are on the crystal's structure and ground state.", "The crystal lies 160 meV per atom above another structure of this formula, one built by analogy with a form of Ba₂ZnAs₂, in space group Ibam.", "The ground state's bands, in r²SCAN+rVV10, touch or overlap only slightly, and that functional can close a real gap."]}, "run_times": {"this_property": ["r²SCAN+rVV10 single point with band energies, 2 runs (5 atoms, 405 k-points): 18 s (bands at 64 k-points) and 20 s (bands at 135 k-points) on 4 vCPUs (Intel Xeon).", "r²SCAN+rVV10 single point with band energies, 10 runs (5 atoms, 405 k-points): from 5 s (bands at 288 k-points) to 34 s (bands at 2,648 k-points) on 16 vCPUs, summing to 2.2 min.", "BoltzTraP2, band interpolation and Boltzmann transport, 5 runs (5 atoms, 3 bands): from 3 s (64 irreducible k-points) to 35 s (2,028 irreducible k-points) on 4 vCPUs (Intel Xeon), summing to 52 s.", "BoltzTraP2, band interpolation and Boltzmann transport (5 atoms, 3 bands, 5,296 irreducible k-points): 2.8 min on 32 vCPUs (Intel Xeon).", "Together these used 2.2 vCPU-hours."]}}